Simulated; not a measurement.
{"formula": "Y5ScCu6", "space_group": "Immm", "property": "Bader charges", "method": {"name": "r²SCAN, with Bader's analysis of the density", "program": "our DFT code", "known_error": "In our tests on over 100 crystals, our DFT code's and VASP's mean charges of an element differed by 0.01 e in the median, and by about 0.3 e at most, in perchlorates, where our DFT code's match a calculation with all the electrons."}, "notes": ["Sites are numbered by element in the order of the structure's list, and are given only where an element's atoms differ by 0.05 e or more.", "A Bader charge is not an oxidation state: in a salt it's usually smaller, and in an alloy it also counts how the atoms share the space.", "Our own script averages the atoms' charges, and gives any maximum of the density on a bond between two like atoms of a non-metal or metalloid to those atoms.", "Electrons between the atoms, as in an electride, count as an atom's unless the density has a maximum there."], "structure": {"cell": {"a": 4.835, "b": 6.862, "c": 14.548}, "sites": [["Y", "2a", 0, 0, 0], ["Y", "4i", 0, 0, 0.3318], ["Y", "4j", 0.5, 0, 0.1653], ["Sc", "2d", 0.5, 0, 0.5], ["Cu", "4h", 0, 0.2259, 0.5], ["Cu", "8l", 0, 0.2646, 0.1595]], "relaxed_in": "r²SCAN", "starting_structure": "a calculated one from the Alexandria database"}, "values": {"mean_charges_e": {"Y": 1.5, "Sc": 1.49, "Cu": -1.5}, "charges_of_unlike_sites_e": {"Cu1": -1.45, "Cu2": -1.52}, "mean_basin_volumes_Å3": {"Y": 16.6, "Sc": 12.2, "Cu": 24.3}}, "ground_state": {"method": "r²SCAN", "program": "our DFT code", "energy_above_hull_meV_per_atom": 27, "magnetic_order": "none"}, "run_times": {"this_property": ["Our DFT code, r²SCAN single point with Bader charges (12 atoms, 432 k-points): 13 s on 16 vCPUs (AMD EPYC)."]}}